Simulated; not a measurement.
{"formula": "NaBrO2·3H2O", "space_group": "P-1", "property": "electronic permittivity and Born charges", "method": {"name": "HSE06 perturbation theory, with the ions held, on the structure from r²SCAN+rVV10", "program": "dft", "known_error": "In our tests of HSE06 on 19 crystals without moments, the electronic permittivity was typically 2% from the measured one, and at worst 35% too low, but no tested crystal was molecular or hydrogen-bonded."}, "notes": ["The indices and the reflectance, at normal incidence, hold well below the gap and above the vibrations, and the polarisability is by Clausius and Mossotti's relation. A single permittivity is a mean over directions, and the single index and the reflectance follow from the mean electronic permittivity. The principal indices are listed lowest first, and the birefringence is their spread.", "Tensors have x along a and y in the plane of a and b, and a Born tensor is that of the atom at its site's listed position, with a row for each direction of the field. An element's sites are numbered in the structure's order.", "The structure's stability wasn't tested in HSE06.", "The remaining notes are on the crystal's structure and ground state.", "The gap in r²SCAN+rVV10 is typically 20 to 30% too narrow, by our tests."], "values": {"electronic_permittivity": 2.31, "refractive_index": 1.52, "principal_refractive_indices": [1.473, 1.506, 1.584], "birefringence": 0.111, "reflectance_below_the_gap": 0.043, "electronic_polarisability_Å3_per_formula_unit": 9.58, "electronic_permittivity_tensor": [[2.38, 0.04, 0.11], [0.04, 2.18, 0.05], [0.11, 0.05, 2.38]], "born_charges_e": [{"site": "Na", "mean": 1.11, "tensor": [[1.09, 0.06, 0.03], [0.02, 1.1, 0.02], [0.05, 0.09, 1.14]]}, {"site": "H1", "mean": 0.57, "tensor": [[0.45, -0.41, -0.08], [-0.21, 0.96, 0.02], [-0.03, -0.06, 0.28]]}, {"site": "H2", "mean": 0.6, "tensor": [[0.58, -0.24, 0.46], [-0.13, 0.43, -0.21], [0.26, -0.25, 0.8]]}, {"site": "H3", "mean": 0.57, "tensor": [[0.73, 0.24, 0.18], [0.25, 0.54, 0.18], [0.19, 0.19, 0.45]]}, {"site": "H4", "mean": 0.61, "tensor": [[0.32, -0.06, 0.06], [0.07, 0.59, -0.34], [-0.1, -0.66, 0.92]]}, {"site": "H5", "mean": 0.54, "tensor": [[0.46, 0.28, -0.27], [0.19, 0.69, -0.26], [-0.14, -0.19, 0.46]]}, {"site": "H6", "mean": 0.51, "tensor": [[0.48, -0.05, -0.16], [-0.17, 0.36, 0.14], [-0.41, 0.15, 0.7]]}, {"site": "Br", "mean": 1.12, "tensor": [[1.48, 0.26, 0.45], [0.19, 0.68, 0.32], [0.56, 0.39, 1.21]]}, {"site": "O1", "mean": -1.16, "tensor": [[-1.21, 0.22, -0.25], [0.02, -1.23, 0.08], [-0.17, 0.13, -1.04]]}, {"site": "O2", "mean": -1.07, "tensor": [[-0.89, 0.03, 0.02], [0.01, -0.93, 0.08], [0.24, 0.26, -1.39]]}, {"site": "O3", "mean": -1.22, "tensor": [[-1.53, 0.12, -0.08], [-0.07, -1.16, 0.09], [-0.55, 0.06, -0.97]]}, {"site": "O4", "mean": -1.06, "tensor": [[-1.08, -0.26, 0.07], [-0.2, -1.12, 0.02], [0, -0.03, -0.97]]}, {"site": "O5", "mean": -1.14, "tensor": [[-0.88, -0.19, -0.43], [0.03, -0.92, -0.14], [0.11, -0.09, -1.61]]}]}, "structure": {"cell": {"a": 5.262, "b": 6.392, "c": 8.77, "alpha": 72.18, "beta": 86.57, "gamma": 69.93}, "sites": [["Na", "2i", 0.2313, 0.0455, 0.0993], ["H", "2i", 0.0929, 0.9233, 0.6491], ["H", "2i", 0.1197, 0.8264, 0.4326], ["H", "2i", 0.2009, 0.1712, 0.7613], ["H", "2i", 0.2412, 0.5947, 0.0635], ["H", "2i", 0.3036, 0.3721, 0.7611], ["H", "2i", 0.3646, 0.7283, 0.9167], ["Br", "2i", 0.3728, 0.3376, 0.3804], ["O", "2i", 0.0097, 0.9259, 0.3336], ["O", "2i", 0.2181, 0.7523, 0.99], ["O", "2i", 0.3005, 0.6521, 0.6168], ["O", "2i", 0.3184, 0.2116, 0.8216], ["O", "2i", 0.3235, 0.3185, 0.1934]], "relaxed_in": "r²SCAN+rVV10", "starting_structure": "a calculated one from the Materials Project"}, "ground_state": {"method": "r²SCAN+rVV10", "program": "dft", "energy_above_hull_meV_per_atom": 70, "magnetic_order": "none"}, "run_times": {"this_property": ["HSE06 single point (26 atoms, 18 k-points): 14 s on 16 vCPUs (AMD EPYC).", "HSE06 DFPT permittivity and Born charges with their ground state (26 atoms, 18 k-points, further k-points of its own for the field's response): 52 s on 16 vCPUs (AMD EPYC).", "Together these used 18 vCPU-minutes."]}}